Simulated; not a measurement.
{"formula": "Li6AgU2N6", "space_group": "P-31c", "property": "electric field gradients and quadrupole couplings", "method": {"name": "r²SCAN", "program": "dft", "known_error": "In our tests on 74 crystals, none a known magnet or with a U, 83 quadrupole couplings lay typically 10% from the measured ones, but small ones can be far off, and in four salts with nearly degenerate d orbitals Fe's Mössbauer splittings were mostly 1.6 to 3 times too large."}, "notes": ["The gradients are for atoms at rest. Vzz is the tensor's principal value of largest size. A coupling is the size of eQVzz/h, for the isotope's tabulated quadrupole moment Q (Stone, IAEA, INDC(NDS)-0833, 2021). A site's number counts its element's sites in the structure's order.", "Spin–orbit coupling is left out, which can move the gradients at and beside U. In our tests it moved some heavy elements' by next to nothing, and Bi's in Bi₂Se₃ by over half.", "The gradients are those of the magnetic state, whose order, uneven filling of the orbitals or slight distortion can give a site a gradient or an asymmetry that the structure's symmetry forbids. Where it makes a site's atoms differ, the largest is given. An NQR line leaves out the hyperfine field of that order, which would split it.", "The remaining notes are on the crystal's structure and ground state.", "A partly filled 5f shell has several states in r²SCAN, and a calculation can end in one that is up to 0.1 eV per atom above the lowest, with another gap and another ranking of the magnetic orders. An order of the 5f electrons can distort a crystal far more here than it really does: in our tests it strained a cubic one by 3.5%. In our tests against measurement, r²SCAN bound U₂N₃ too strongly, by 0.12 to 0.15 eV per atom, though it had UN's formation energy right.", "The ground state's moments on uranium are the spins alone, without the orbital moments that spin–orbit coupling brings. The real moments on uranium, and their order, may be quite different, or they may vanish.", "r²SCAN can choose the wrong magnetic order, or give one to a crystal that really has none."], "caution": "Some of these results are doubtful; see the notes after them.", "values": {"sites": {"Li": {"Vzz_1e21_V_per_m2": 0.068, "asymmetry": 0.85, "isotope": "7Li", "quadrupole_coupling_size_MHz": 0.066, "highest_NQR_line_MHz": 0.037}, "Ag": {"Vzz_1e21_V_per_m2": 4.68, "asymmetry": 0.01}, "U1": {"Vzz_1e21_V_per_m2": null}, "U2": {"Vzz_1e21_V_per_m2": null}, "N": {"Vzz_1e21_V_per_m2": 1.8, "asymmetry": 0.8, "Vzz_axis": "towards a neighbouring Li", "isotope": "14N", "quadrupole_coupling_size_MHz": 0.887, "highest_NQR_line_MHz": 0.843}}}, "structure": {"cell": {"a": 5.962, "c": 10.883}, "sites": [["Li", "12i", 0.0043, 0.3256, 0.0569], ["Ag", "2a", 0, 0, 0.25], ["U", "2c", "1/3", "2/3", 0.25], ["U", "2d", "2/3", "1/3", 0.25], ["N", "12i", 0.0069, 0.3777, 0.3647]], "relaxed_in": "r²SCAN", "starting_structure": "a calculated one, made by putting other elements into a structure from the Materials Project or the Crystallography Open Database and relaxing it with the learned potential PET-OMat"}, "ground_state": {"method": "r²SCAN", "program": "dft", "energy_above_hull_meV_per_atom": null, "magnetic_order": "antiferromagnetic"}, "notes_on_the_results": {"notes": ["In 10²¹ V/m², Vzz comes out as +13.4 (asymmetry 0.00) at U1 and +19.0 (asymmetry 0.00) at U2. That isn't given as a value, since the f shell may be partly filled, and this calculation can't be relied on for which of its orbitals are filled.", "By Löwdin's projections, N's p orbital along the axis of Vzz holds 1.42 electrons, and the two across it 1.43 each on average. These counts move charge from anions to cations, so they compare only between sites with like neighbours, and to about 0.03 electron. In our tests an imbalance of under 0.2 electron followed the gradient poorly.", "Where the asymmetry is near 1, Vzz's sign and axis say little.", "The remaining notes are on the crystal's structure and ground state.", "The crystal's structure is within 0.1 Å of space group P-31m.", "The crystal's relaxation began in space group P-31m with 15 atoms in the primitive cell, and didn't keep that symmetry.", "r²SCAN puts the filled 5f levels of uranium too high and the empty ones too low, so the real gap may be much wider than r²SCAN's. Spin–orbit coupling, which is left out, splits the 5f bands of uranium, and may change the band gap markedly.", "The f electrons can settle in several states here, and a plain start needn't reach the lowest. So after a first relaxation and search of the magnetic orders, the DFT code searched for it, on coarse settings and with no symmetry imposed. The r²SCAN structure and order were then found again, starting from that search's orbitals. A lower state may still exist, as in a larger cell. The crystal isn't compared with competing phases, since their orbitals weren't searched in that way. The ground state wasn't run with spin–orbit coupling, since such a run can't be started from chosen orbitals here."]}, "run_times": {"this_property": ["r²SCAN single point with electric field gradients (60 atoms, 96 k-points, spin-polarised): 5.8 min on 16 vCPUs (Intel Xeon).", "r²SCAN single point (60 atoms, 96 k-points, spin-polarised): 7.0 min on 16 vCPUs (Intel Xeon).", "Together these used 3.4 vCPU-hours."]}}